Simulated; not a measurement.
{"material": "amorphous Al₀.₇Sc₀.₃O₁.₅ on GaN", "family": "amorphous insulators on GaN and silicon carbide", "design": {"channel": "GaN", "host": "Al", "guest": "Sc", "share": 0.3, "nitrogen": 0}, "what": "one periodic stack of amorphous Al₀.₇Sc₀.₃O₁.₅ and GaN(0001), with two interfaces", "formula": "Al35Ga120Sc15H18N120O84", "method": "Quenched from the melt with the learned potential PET-MAD, and partly relaxed in r²SCAN with the channel's inner planes held. The barriers use this stack's line-up, HSE06 edges for the channel, and dielectric-dependent PBE0 edges for the vibrating glass. The channel is two mirrored halves, whose backs are capped with hydrogen and face each other across a gap.", "check_against_measurements": {"summary": "Barriers for holes were compared with 18 photoemission values from three groups, mostly of simple oxides on GaN. A change of insulator within one group's values was 0.63 eV off, against 1.03 eV for predicting no change, but among the metal oxides alone it was hardly better than predicting no change. Barriers for electrons failed the same check (1.6 eV off, no better than no change), and oxynitrides, the interface's own dipole and the other properties are unchecked.", "properties": {"barrier for holes": {"bar": "missed, with an error in a change of 0.63 eV, where 0.5 was allowed and predicting no change gives 1.03", "least_change_taken_as_resolved": "0.65 eV"}}, "failed": {"barrier for electrons": "an error in a change of 1.63 eV, against a bar of 0.50 and 1.60 for predicting no change"}}, "known_limit": "Against 12 measured cases on GaN and SiC, ten of this method's conduction edges were within about 0.8 eV, as often high as low. MgO's was about 3 eV too low, and that of an oxide of Al and Ti 1.5 eV too high. So a change in the barrier for electrons between insulators was no better than predicting none.", "caveats": ["By our own rule, a cell is partly crystallised if its cations' strongest Bragg peak is over half a perfect crystal's. Glassy ones have 0.15 to 0.4 of it, and some lie between.", "The hybrid's gaps of these glasses can miss those of real films by about 2 eV either way. Silica's is 9.9 eV against a measured 8.9 (Afanas'ev and Stesmans, 2000), and MgO's barriers on GaN are 2.3 eV for holes and 0.1 for electrons, against a measured 1.2 and 2.8 (Supardan and colleagues, 2019)."], "against_photoemission": "This very pair wasn't compared. In the check's Al₂O₃ on GaN, the insulator's conduction edge over the channel's valence edge is 0.13 eV above the median of 3 series of measurements (whose values span 0.8 eV), and the barrier for holes is within 0.1 eV of the median of 2 series of measurements (whose values span 0.8 eV). This design may miss by another amount.", "quench_ps": 13.8, "partly_crystallised": false, "strongest_bragg_peak_of_the_cations": 0.23, "barriers_ev": {"electrons": 2.65, "holes": 0.975}, "r2scan_gap_at_one_k_point_ev": 1.816, "largest_force_left_ev_angstrom": 0.076, "structure_from_learned_potential": {"lattice_angstrom": [[9.567, 5.524, 0.0], [-9.567, 5.524, 0.0], [0.0, 0.0, 45.978]], "sites_fractional": [["Ga", 0.0042, 0.4998, 0.6079], ["Ga", 0.17, 0.8344, 0.61], ["Ga", 0.0043, 0.0009, 0.6099], ["Ga", 0.1713, 0.3381, 0.6119], ["Ga", 0.3381, 0.668, 0.6096], ["Ga", 0.3369, 0.1694, 0.6095], ["Ga", 0.5063, 0.4998, 0.6102], ["Ga", 0.6709, 0.8362, 0.6095], ["Ga", 0.5065, 0.9995, 0.6093], ["Ga", 0.6675, 0.3352, 0.6088], ["Ga", 0.8403, 0.668, 0.61], ["Ga", 0.8408, 0.1689, 0.6094], ["N", 0.1717, 0.6689, 0.5961], ["N", 0.3379, 0.0012, 0.597], ["N", 0.1701, 0.1711, 0.5968], ["N", 0.3387, 0.5008, 0.5967], ["N", 0.5032, 0.8329, 0.595], ["N", 0.5013, 0.3334, 0.5951], ["N", 0.6724, 0.6676, 0.5968], ["N", 0.8384, 0.002, 0.5961], ["N", 0.6728, 0.1691, 0.5962], ["N", 0.8362, 0.5002, 0.5958], ["N", 0.0043, 0.8349, 0.5956], ["N", 0.0058, 0.3347, 0.5955], ["Ga", 0.1679, 0.6674, 0.5535], ["Ga", 0.3339, 0.0001, 0.554], ["Ga", 0.1671, 0.1678, 0.5541], ["Ga", 0.3338, 0.4997, 0.5541], ["Ga", 0.5003, 0.833, 0.5533], ["Ga", 0.4998, 0.3335, 0.5532], ["Ga", 0.6673, 0.6666, 0.554], ["Ga", 0.8339, 0.0001, 0.5536], ["Ga", 0.6676, 0.1669, 0.5537], ["Ga", 0.8334, 0.5001, 0.5534], ["Ga", 0.0003, 0.8335, 0.5535], ["Ga", 0.0011, 0.3332, 0.5534], ["N", 0.0, 0.5, 0.5398], ["N", 0.1667, 0.8333, 0.5398], ["N", 0.0, 0.0, 0.5398], ["N", 0.1667, 0.3333, 0.5398], ["N", 0.3333, 0.6667, 0.5398], ["N", 0.3333, 0.1667, 0.5398], ["N", 0.5, 0.5, 0.5398], ["N", 0.6667, 0.8333, 0.5398], ["N", 0.5, 0.0, 0.5398], ["N", 0.6667, 0.3333, 0.5398], ["N", 0.8333, 0.6667, 0.5398], ["N", 0.8333, 0.1667, 0.5398], ["Ga", 0.0, 0.5, 0.4973], ["Ga", 0.1667, 0.8333, 0.4973], ["Ga", 0.0, 0.0, 0.4973], ["Ga", 0.1667, 0.3333, 0.4973], ["Ga", 0.3333, 0.6667, 0.4973], ["Ga", 0.3333, 0.1667, 0.4973], ["Ga", 0.5, 0.5, 0.4973], ["Ga", 0.6667, 0.8333, 0.4973], ["Ga", 0.5, 0.0, 0.4973], ["Ga", 0.6667, 0.3333, 0.4973], ["Ga", 0.8333, 0.6667, 0.4973], ["Ga", 0.8333, 0.1667, 0.4973], ["N", 0.1667, 0.6667, 0.4833], ["N", 0.3333, 1.0, 0.4833], ["N", 0.1667, 0.1667, 0.4833], ["N", 0.3333, 0.5, 0.4833], ["N", 0.5, 0.8333, 0.4833], ["N", 0.5, 0.3333, 0.4833], ["N", 0.6667, 0.6667, 0.4833], ["N", 0.8333, 1.0, 0.4833], ["N", 0.6667, 0.1667, 0.4833], ["N", 0.8333, 0.5, 0.4833], ["N", 0.0, 0.8333, 0.4833], ["N", 1.0, 0.3333, 0.4833], ["Ga", 0.1667, 0.6667, 0.4408], ["Ga", 0.3333, 1.0, 0.4408], ["Ga", 0.1667, 0.1667, 0.4408], ["Ga", 0.3333, 0.5, 0.4408], ["Ga", 0.5, 0.8333, 0.4408], ["Ga", 0.5, 0.3333, 0.4408], ["Ga", 0.6667, 0.6667, 0.4408], ["Ga", 0.8333, 1.0, 0.4408], ["Ga", 0.6667, 0.1667, 0.4408], ["Ga", 0.8333, 0.5, 0.4408], ["Ga", 0.0, 0.8333, 0.4408], ["Ga", 1.0, 0.3333, 0.4408], ["N", 0.0, 0.5, 0.4269], ["N", 0.1667, 0.8333, 0.4269], ["N", 0.0, 0.0, 0.4269], ["N", 0.1667, 0.3333, 0.4269], ["N", 0.3333, 0.6667, 0.4269], ["N", 0.3333, 0.1667, 0.4269], ["N", 0.5, 0.5, 0.4269], ["N", 0.6667, 0.8333, 0.4269], ["N", 0.5, 0.0, 0.4269], ["N", 0.6667, 0.3333, 0.4269], ["N", 0.8333, 0.6667, 0.4269], ["N", 0.8333, 0.1667, 0.4269], ["Ga", 0.0, 0.5, 0.3843], ["Ga", 0.1667, 0.8333, 0.3843], ["Ga", 0.0, 0.0, 0.3843], ["Ga", 0.1667, 0.3333, 0.3843], ["Ga", 0.3333, 0.6667, 0.3843], ["Ga", 0.3333, 0.1667, 0.3843], ["Ga", 0.5, 0.5, 0.3843], ["Ga", 0.6667, 0.8333, 0.3843], ["Ga", 0.5, 0.0, 0.3843], ["Ga", 0.6667, 0.3333, 0.3843], ["Ga", 0.8333, 0.6667, 0.3843], ["Ga", 0.8333, 0.1667, 0.3843], ["N", 0.1667, 0.6667, 0.3704], ["N", 0.3333, 1.0, 0.3704], ["N", 0.1667, 0.1667, 0.3704], ["N", 0.3333, 0.5, 0.3704], ["N", 0.5, 0.8333, 0.3704], ["N", 0.5, 0.3333, 0.3704], ["N", 0.6667, 0.6667, 0.3704], ["N", 0.8333, 1.0, 0.3704], ["N", 0.6667, 0.1667, 0.3704], ["N", 0.8333, 0.5, 0.3704], ["N", 0.0, 0.8333, 0.3704], ["N", 1.0, 0.3333, 0.3704], ["H", 0.3333, 1.0, 0.3482], ["H", 0.1667, 0.1667, 0.3482], ["H", 0.3333, 0.5, 0.3482], ["H", 0.5, 0.8333, 0.3482], ["H", 0.6667, 0.6667, 0.3482], ["H", 0.6667, 0.1667, 0.3482], ["H", 0.8333, 0.5, 0.3482], ["H", 0.0, 0.8333, 0.3482], ["H", 1.0, 0.3333, 0.3482], ["Ga", 0.9933, 0.4933, 0.0012], ["Ga", 0.1696, 0.835, 0.0008], ["Ga", 0.9949, 0.9947, 0.0016], ["Ga", 0.1617, 0.3322, 0.0033], ["Ga", 0.334, 0.6725, 0.0001], ["Ga", 0.3285, 0.1702, 0.9991], ["Ga", 0.4956, 0.5011, 0.0001], ["Ga", 0.6648, 0.8348, 0.0001], ["Ga", 0.4986, 0.0037, 0.9982], ["Ga", 0.6592, 0.3286, 0.9986], ["Ga", 0.8325, 0.6622, 0.0015], ["Ga", 0.8312, 0.1604, 0.9996], ["N", 0.1622, 0.6632, 0.0131], ["N", 0.3323, 0.0042, 0.0137], ["N", 0.1591, 0.1626, 0.0148], ["N", 0.3304, 0.5029, 0.0147], ["N", 0.5005, 0.8387, 0.0144], ["N", 0.4987, 0.3358, 0.0137], ["N", 0.6657, 0.6663, 0.013], ["N", 0.8299, 0.9968, 0.0147], ["N", 0.6669, 0.1663, 0.0126], ["N", 0.8267, 0.4933, 0.0144], ["N", 0.0003, 0.8296, 0.0146], ["N", 0.9932, 0.3284, 0.0151], ["Ga", 0.1663, 0.6661, 0.0563], ["Ga", 0.3338, 0.0011, 0.0561], ["Ga", 0.1662, 0.1657, 0.0569], ["Ga", 0.3336, 0.5011, 0.0569], ["Ga", 0.5005, 0.8347, 0.0564], ["Ga", 0.5002, 0.3338, 0.0562], ["Ga", 0.6664, 0.6667, 0.0562], ["Ga", 0.8328, 0.9998, 0.0569], ["Ga", 0.6667, 0.1665, 0.0557], ["Ga", 0.8319, 0.4984, 0.0566], ["Ga", 0.0005, 0.8329, 0.0569], ["Ga", 0.9986, 0.3323, 0.0571], ["N", 0.0, 0.5, 0.0704], ["N", 0.1667, 0.8333, 0.0704], ["N", 0.0, 0.0, 0.0704], ["N", 0.1667, 0.3333, 0.0704], ["N", 0.3333, 0.6667, 0.0704], ["N", 0.3333, 0.1667, 0.0704], ["N", 0.5, 0.5, 0.0704], ["N", 0.6667, 0.8333, 0.0704], ["N", 0.5, 0.0, 0.0704], ["N", 0.6667, 0.3333, 0.0704], ["N", 0.8333, 0.6667, 0.0704], ["N", 0.8333, 0.1667, 0.0704], ["Ga", 0.0, 0.5, 0.113], ["Ga", 0.1667, 0.8333, 0.113], ["Ga", 0.0, 0.0, 0.113], ["Ga", 0.1667, 0.3333, 0.113], ["Ga", 0.3333, 0.6667, 0.113], ["Ga", 0.3333, 0.1667, 0.113], ["Ga", 0.5, 0.5, 0.113], ["Ga", 0.6667, 0.8333, 0.113], ["Ga", 0.5, 0.0, 0.113], ["Ga", 0.6667, 0.3333, 0.113], ["Ga", 0.8333, 0.6667, 0.113], ["Ga", 0.8333, 0.1667, 0.113], ["N", 0.1667, 0.6667, 0.1269], ["N", 0.3333, 1.0, 0.1269], ["N", 0.1667, 0.1667, 0.1269], ["N", 0.3333, 0.5, 0.1269], ["N", 0.5, 0.8333, 0.1269], ["N", 0.5, 0.3333, 0.1269], ["N", 0.6667, 0.6667, 0.1269], ["N", 0.8333, 1.0, 0.1269], ["N", 0.6667, 0.1667, 0.1269], ["N", 0.8333, 0.5, 0.1269], ["N", 0.0, 0.8333, 0.1269], ["N", 1.0, 0.3333, 0.1269], ["Ga", 0.1667, 0.6667, 0.1695], ["Ga", 0.3333, 1.0, 0.1695], ["Ga", 0.1667, 0.1667, 0.1695], ["Ga", 0.3333, 0.5, 0.1695], ["Ga", 0.5, 0.8333, 0.1695], ["Ga", 0.5, 0.3333, 0.1695], ["Ga", 0.6667, 0.6667, 0.1695], ["Ga", 0.8333, 1.0, 0.1695], ["Ga", 0.6667, 0.1667, 0.1695], ["Ga", 0.8333, 0.5, 0.1695], ["Ga", 0.0, 0.8333, 0.1695], ["Ga", 1.0, 0.3333, 0.1695], ["N", 0.0, 0.5, 0.1834], ["N", 0.1667, 0.8333, 0.1834], ["N", 0.0, 0.0, 0.1834], ["N", 0.1667, 0.3333, 0.1834], ["N", 0.3333, 0.6667, 0.1834], ["N", 0.3333, 0.1667, 0.1834], ["N", 0.5, 0.5, 0.1834], ["N", 0.6667, 0.8333, 0.1834], ["N", 0.5, 0.0, 0.1834], ["N", 0.6667, 0.3333, 0.1834], ["N", 0.8333, 0.6667, 0.1834], ["N", 0.8333, 0.1667, 0.1834], ["Ga", 0.0, 0.5, 0.2259], ["Ga", 0.1667, 0.8333, 0.2259], ["Ga", 0.0, 0.0, 0.2259], ["Ga", 0.1667, 0.3333, 0.2259], ["Ga", 0.3333, 0.6667, 0.2259], ["Ga", 0.3333, 0.1667, 0.2259], ["Ga", 0.5, 0.5, 0.2259], ["Ga", 0.6667, 0.8333, 0.2259], ["Ga", 0.5, 0.0, 0.2259], ["Ga", 0.6667, 0.3333, 0.2259], ["Ga", 0.8333, 0.6667, 0.2259], ["Ga", 0.8333, 0.1667, 0.2259], ["N", 0.1667, 0.6667, 0.2399], ["N", 0.3333, 1.0, 0.2399], ["N", 0.1667, 0.1667, 0.2399], ["N", 0.3333, 0.5, 0.2399], ["N", 0.5, 0.8333, 0.2399], ["N", 0.5, 0.3333, 0.2399], ["N", 0.6667, 0.6667, 0.2399], ["N", 0.8333, 1.0, 0.2399], ["N", 0.6667, 0.1667, 0.2399], ["N", 0.8333, 0.5, 0.2399], ["N", 0.0, 0.8333, 0.2399], ["N", 1.0, 0.3333, 0.2399], ["H", 0.3333, 1.0, 0.2621], ["H", 0.1667, 0.1667, 0.2621], ["H", 0.3333, 0.5, 0.2621], ["H", 0.5, 0.8333, 0.2621], ["H", 0.6667, 0.6667, 0.2621], ["H", 0.6667, 0.1667, 0.2621], ["H", 0.8333, 0.5, 0.2621], ["H", 0.0, 0.8333, 0.2621], ["H", 1.0, 0.3333, 0.2621], ["O", 0.2465, 0.5122, 0.7087], ["O", 0.0126, 0.2562, 0.7002], ["O", 0.6209, 0.759, 0.8495], ["O", 0.8948, 0.9895, 0.855], ["Al", 0.0048, 0.8167, 0.9486], ["Al", 0.8241, 0.4779, 0.9458], ["Al", 0.4992, 0.6931, 0.9454], ["O", 0.259, 0.9686, 0.7104], ["Sc", 0.2224, 0.6785, 0.7204], ["Sc", 0.9213, 0.0456, 0.6811], ["Al", 0.6108, 0.7968, 0.887], ["O", 0.6447, 0.3594, 0.7437], ["Al", 0.8583, 0.2278, 0.7179], ["Al", 0.7986, 0.8162, 0.839], ["Al", 0.5905, 0.2259, 0.7705], ["O", 0.2116, 0.2557, 0.81], ["O", 0.398, 0.0019, 0.9102], ["Al", 0.8386, 0.6563, 0.894], ["O", 0.9994, 0.035, 0.7647], ["O", 0.1679, 0.3735, 0.6519], ["Al", 0.4361, 0.8755, 0.7711], ["O", 0.512, 0.4815, 0.6507], ["O", 0.6702, 0.8374, 0.6493], ["Al", 0.0116, 0.658, 0.6633], ["Al", 0.3746, 0.8638, 0.8821], ["Sc", 0.6423, 0.8546, 0.7205], ["Sc", 0.2496, 0.5548, 0.8867], ["O", 0.2738, 0.2219, 0.7528], ["O", 0.3234, 0.2197, 0.9622], ["O", 0.3705, 0.7291, 0.9612], ["Sc", 0.8964, 0.4014, 0.8809], ["O", 0.8219, 0.7915, 0.8044], ["O", 0.0749, 0.5635, 0.8668], ["Al", 0.5095, 0.828, 0.666], ["O", 0.9931, 0.0831, 0.914], ["O", 0.715, 0.5481, 0.7051], ["Sc", 0.3474, 0.106, 0.8776], ["O", 0.8848, 0.7696, 0.8645], ["O", 0.8497, 0.306, 0.749], ["O", 0.866, 0.5232, 0.9093], ["Sc", 0.3647, 0.5197, 0.674], ["Al", 0.3327, 0.8627, 0.9398], ["O", 0.7472, 0.3843, 0.8459], ["O", 0.1093, 0.3353, 0.7611], ["Al", 0.6456, 0.1113, 0.875], ["Al", 0.099, 0.7264, 0.7743], ["O", 0.5378, 0.696, 0.6916], ["Al", 0.9361, 0.9313, 0.889], ["O", 0.4183, 0.3659, 0.6993], ["O", 0.8662, 0.144, 0.9591], ["O", 0.6609, 0.5834, 0.8964], ["O", 0.3372, 0.1717, 0.6503], ["O", 0.3386, 0.7146, 0.8538], ["Al", 0.8184, 0.3047, 0.8213], ["O", 0.8659, 0.1926, 0.65], ["O", 0.0144, 0.8125, 0.7586], ["O", 0.5014, 0.0516, 0.7526], ["O", 0.4678, 0.2628, 0.9085], ["O", 0.2652, 0.8055, 0.7564], ["Sc", 0.7144, 0.6891, 0.6755], ["Al", 0.0008, 0.4073, 0.7707], ["Al", 0.1706, 0.721, 0.845], ["O", 0.1717, 0.8412, 0.9593], ["Sc", 0.6715, 0.1754, 0.6692], ["O", 0.7388, 0.0616, 0.705], ["O", 0.497, 0.2807, 0.7953], ["O", 0.4748, 0.6666, 0.908], ["O", 0.1497, 0.8237, 0.6506], ["O", 0.5629, 0.929, 0.8816], ["O", 0.011, 0.5064, 0.6485], ["O", 0.0201, 0.0043, 0.6497], ["O", 0.81, 0.1986, 0.855], ["Al", 0.2563, 0.2974, 0.8473], ["O", 0.1255, 0.7308, 0.8103], ["O", 0.8172, 0.8609, 0.699], ["Al", 0.3111, 0.3567, 0.948], ["O", 0.4947, 0.5071, 0.7516], ["O", 0.4624, 0.5898, 0.8016], ["O", 0.365, 0.6792, 0.6497], ["O", 0.3476, 0.4764, 0.8603], ["O", 0.8463, 0.3453, 0.6923], ["Al", 0.5471, 0.6707, 0.7687], ["Sc", 0.3876, 0.3696, 0.786], ["Al", 0.4881, 0.306, 0.6691], ["O", 0.2776, 0.3737, 0.9118], ["Al", 0.4367, 0.0195, 0.7145], ["O", 0.662, 0.3337, 0.9575], ["O", 0.5215, 0.1768, 0.6939], ["O", 0.0276, 0.351, 0.9092], ["Sc", 0.1863, 0.0089, 0.6726], ["O", 0.8603, 0.6634, 0.6505], ["O", 0.9524, 0.9347, 0.963], ["Al", 0.9956, 0.3169, 0.9463], ["O", 0.517, 0.1227, 0.8547], ["O", 0.9719, 0.8162, 0.9124], ["O", 0.2477, 0.8874, 0.863], ["Sc", 0.1527, 0.0184, 0.7409], ["O", 0.6671, 0.2088, 0.802], ["O", 0.6639, 0.8372, 0.9593], ["Al", 0.9351, 0.153, 0.8431], ["O", 0.0386, 0.6398, 0.6999], ["Al", 0.5672, 0.2718, 0.8317], ["Al", 0.4646, 0.7139, 0.8278], ["Sc", 0.4779, 0.4337, 0.8882], ["O", 0.1086, 0.0899, 0.704], ["O", 0.086, 0.2853, 0.8597], ["O", 0.1939, 0.1529, 0.8749], ["Sc", 0.8518, 0.4849, 0.7232], ["O", 0.4798, 0.7664, 0.7501], ["O", 0.2822, 0.7387, 0.91], ["O", 0.9692, 0.4285, 0.8058], ["O", 0.9233, 0.1662, 0.8063], ["O", 0.4474, 0.8725, 0.7002], ["Al", 0.0644, 0.19, 0.7856], ["O", 0.6941, 0.2107, 0.9071], ["O", 0.0418, 0.5674, 0.7526], ["Sc", 0.2017, 0.3099, 0.7232], ["O", 0.5395, 0.9905, 0.6485], ["O", 0.8715, 0.6463, 0.962], ["O", 0.4603, 0.5233, 0.9603], ["Al", 0.883, 0.8524, 0.7709], ["O", 0.4348, 0.3041, 0.8498], ["O", 0.7661, 0.8806, 0.9071], ["O", 0.4791, 0.0239, 0.9589], ["O", 0.9513, 0.4396, 0.9615], ["O", 0.4806, 0.8483, 0.8049], ["O", 0.717, 0.7874, 0.7539], ["Al", 0.1116, 0.2391, 0.8962], ["Al", 0.0035, 0.3548, 0.6672], ["Al", 0.8416, 0.9811, 0.9404], ["O", 0.6347, 0.3141, 0.6483], ["Al", 0.5611, 0.4405, 0.7257], ["Al", 0.5423, 0.176, 0.9293], ["O", 0.1555, 0.3493, 0.9631]]}, "structure_after_r2scan": {"lattice_angstrom": [[9.567, 5.524, 0.0], [-9.567, 5.524, 0.0], [0.0, 0.0, 45.978]], "sites_fractional": [["Ga", 0.0035, 0.5016, 0.6083], ["Ga", 0.1693, 0.8361, 0.6104], ["Ga", 0.0029, 0.0022, 0.6104], ["Ga", 0.1701, 0.3395, 0.6121], ["Ga", 0.3377, 0.6695, 0.6097], ["Ga", 0.3358, 0.1705, 0.6098], ["Ga", 0.505, 0.5009, 0.6105], ["Ga", 0.6701, 0.8374, 0.6097], ["Ga", 0.506, 0.0009, 0.6094], ["Ga", 0.6664, 0.3362, 0.609], ["Ga", 0.8394, 0.6696, 0.6106], ["Ga", 0.84, 0.1705, 0.6097], ["N", 0.1709, 0.6705, 0.5963], ["N", 0.3372, 0.0025, 0.5972], ["N", 0.169, 0.172, 0.597], ["N", 0.3379, 0.5021, 0.5968], ["N", 0.5028, 0.8344, 0.595], ["N", 0.5004, 0.3347, 0.5952], ["N", 0.6718, 0.6688, 0.597], ["N", 0.8377, 0.0036, 0.5963], ["N", 0.6722, 0.1706, 0.5962], ["N", 0.8354, 0.5017, 0.5961], ["N", 0.0035, 0.8365, 0.596], ["N", 0.0051, 0.3366, 0.5957], ["Ga", 0.1677, 0.6677, 0.5538], ["Ga", 0.3338, 0.0002, 0.5542], ["Ga", 0.1668, 0.1679, 0.5544], ["Ga", 0.3337, 0.4998, 0.5543], ["Ga", 0.5004, 0.8333, 0.5533], ["Ga", 0.4997, 0.3336, 0.5534], ["Ga", 0.6673, 0.6668, 0.5542], ["Ga", 0.834, 0.0005, 0.5539], ["Ga", 0.6676, 0.1672, 0.5538], ["Ga", 0.8334, 0.5004, 0.5537], ["Ga", 0.0003, 0.8338, 0.5538], ["Ga", 0.0011, 0.3335, 0.5536], ["N", 0.0, 0.5, 0.5398], ["N", 0.1667, 0.8333, 0.5398], ["N", 0.0, 0.0, 0.5398], ["N", 0.1667, 0.3333, 0.5398], ["N", 0.3333, 0.6667, 0.5398], ["N", 0.3333, 0.1667, 0.5398], ["N", 0.5, 0.5, 0.5398], ["N", 0.6667, 0.8333, 0.5398], ["N", 0.5, 0.0, 0.5398], ["N", 0.6667, 0.3333, 0.5398], ["N", 0.8333, 0.6667, 0.5398], ["N", 0.8333, 0.1667, 0.5398], ["Ga", 0.0, 0.5, 0.4973], ["Ga", 0.1667, 0.8333, 0.4973], ["Ga", 0.0, 0.0, 0.4973], ["Ga", 0.1667, 0.3333, 0.4973], ["Ga", 0.3333, 0.6667, 0.4973], ["Ga", 0.3333, 0.1667, 0.4973], ["Ga", 0.5, 0.5, 0.4973], ["Ga", 0.6667, 0.8333, 0.4973], ["Ga", 0.5, 0.0, 0.4973], ["Ga", 0.6667, 0.3333, 0.4973], ["Ga", 0.8333, 0.6667, 0.4973], ["Ga", 0.8333, 0.1667, 0.4973], ["N", 0.1667, 0.6667, 0.4833], ["N", 0.3333, 1.0, 0.4833], ["N", 0.1667, 0.1667, 0.4833], ["N", 0.3333, 0.5, 0.4833], ["N", 0.5, 0.8333, 0.4833], ["N", 0.5, 0.3333, 0.4833], ["N", 0.6667, 0.6667, 0.4833], ["N", 0.8333, 1.0, 0.4833], ["N", 0.6667, 0.1667, 0.4833], ["N", 0.8333, 0.5, 0.4833], ["N", 0.0, 0.8333, 0.4833], ["N", 1.0, 0.3333, 0.4833], ["Ga", 0.1667, 0.6667, 0.4408], ["Ga", 0.3333, 1.0, 0.4408], ["Ga", 0.1667, 0.1667, 0.4408], ["Ga", 0.3333, 0.5, 0.4408], ["Ga", 0.5, 0.8333, 0.4408], ["Ga", 0.5, 0.3333, 0.4408], ["Ga", 0.6667, 0.6667, 0.4408], ["Ga", 0.8333, 1.0, 0.4408], ["Ga", 0.6667, 0.1667, 0.4408], ["Ga", 0.8333, 0.5, 0.4408], ["Ga", 0.0, 0.8333, 0.4408], ["Ga", 1.0, 0.3333, 0.4408], ["N", 0.0, 0.5, 0.4269], ["N", 0.1667, 0.8333, 0.4269], ["N", 0.0, 0.0, 0.4269], ["N", 0.1667, 0.3333, 0.4269], ["N", 0.3333, 0.6667, 0.4269], ["N", 0.3333, 0.1667, 0.4269], ["N", 0.5, 0.5, 0.4269], ["N", 0.6667, 0.8333, 0.4269], ["N", 0.5, 0.0, 0.4269], ["N", 0.6667, 0.3333, 0.4269], ["N", 0.8333, 0.6667, 0.4269], ["N", 0.8333, 0.1667, 0.4269], ["Ga", 0.0, 0.5, 0.3843], ["Ga", 0.1667, 0.8333, 0.3843], ["Ga", 0.0, 0.0, 0.3843], ["Ga", 0.1667, 0.3333, 0.3843], ["Ga", 0.3333, 0.6667, 0.3843], ["Ga", 0.3333, 0.1667, 0.3843], ["Ga", 0.5, 0.5, 0.3843], ["Ga", 0.6667, 0.8333, 0.3843], ["Ga", 0.5, 0.0, 0.3843], ["Ga", 0.6667, 0.3333, 0.3843], ["Ga", 0.8333, 0.6667, 0.3843], ["Ga", 0.8333, 0.1667, 0.3843], ["N", 0.1667, 0.6667, 0.3704], ["N", 0.3333, 1.0, 0.3704], ["N", 0.1667, 0.1667, 0.3704], ["N", 0.3333, 0.5, 0.3704], ["N", 0.5, 0.8333, 0.3704], ["N", 0.5, 0.3333, 0.3704], ["N", 0.6667, 0.6667, 0.3704], ["N", 0.8333, 1.0, 0.3704], ["N", 0.6667, 0.1667, 0.3704], ["N", 0.8333, 0.5, 0.3704], ["N", 0.0, 0.8333, 0.3704], ["N", 1.0, 0.3333, 0.3704], ["H", 0.3333, 1.0, 0.3482], ["H", 0.1667, 0.1667, 0.3482], ["H", 0.3333, 0.5, 0.3482], ["H", 0.5, 0.8333, 0.3482], ["H", 0.6667, 0.6667, 0.3482], ["H", 0.6667, 0.1667, 0.3482], ["H", 0.8333, 0.5, 0.3482], ["H", 0.0, 0.8333, 0.3482], ["H", 1.0, 0.3333, 0.3482], ["Ga", 0.9926, 0.4914, 0.0009], ["Ga", 0.1685, 0.8336, 0.0006], ["Ga", 0.9938, 0.9928, 0.0011], ["Ga", 0.1611, 0.3307, 0.0032], ["Ga", 0.3332, 0.6706, 1.0], ["Ga", 0.3278, 0.1683, 0.9991], ["Ga", 0.4948, 0.4993, 1.0], ["Ga", 0.664, 0.8332, 0.9998], ["Ga", 0.4975, 0.0018, 0.998], ["Ga", 0.6585, 0.3268, 0.9986], ["Ga", 0.8317, 0.6601, 0.0014], ["Ga", 0.8307, 0.1586, 0.9993], ["N", 0.1615, 0.6619, 0.013], ["N", 0.3316, 0.0025, 0.0137], ["N", 0.1581, 0.1609, 0.0147], ["N", 0.3298, 0.5015, 0.0147], ["N", 0.4999, 0.8372, 0.0143], ["N", 0.4982, 0.3344, 0.0137], ["N", 0.6653, 0.6648, 0.0129], ["N", 0.8293, 0.9952, 0.0146], ["N", 0.6663, 0.1645, 0.0125], ["N", 0.8266, 0.4917, 0.0144], ["N", 0.9993, 0.828, 0.0145], ["N", 0.9925, 0.3268, 0.015], ["Ga", 0.1662, 0.666, 0.0562], ["Ga", 0.3338, 0.0009, 0.056], ["Ga", 0.1659, 0.1654, 0.0567], ["Ga", 0.3334, 0.501, 0.0568], ["Ga", 0.5005, 0.8348, 0.0563], ["Ga", 0.5002, 0.3337, 0.0561], ["Ga", 0.6663, 0.6665, 0.0561], ["Ga", 0.8327, 0.9996, 0.0567], ["Ga", 0.6666, 0.1662, 0.0556], ["Ga", 0.8319, 0.4982, 0.0565], ["Ga", 0.0004, 0.8328, 0.0567], ["Ga", 0.9984, 0.3321, 0.057], ["N", 0.0, 0.5, 0.0704], ["N", 0.1667, 0.8333, 0.0704], ["N", 0.0, 0.0, 0.0704], ["N", 0.1667, 0.3333, 0.0704], ["N", 0.3333, 0.6667, 0.0704], ["N", 0.3333, 0.1667, 0.0704], ["N", 0.5, 0.5, 0.0704], ["N", 0.6667, 0.8333, 0.0704], ["N", 0.5, 0.0, 0.0704], ["N", 0.6667, 0.3333, 0.0704], ["N", 0.8333, 0.6667, 0.0704], ["N", 0.8333, 0.1667, 0.0704], ["Ga", 0.0, 0.5, 0.113], ["Ga", 0.1667, 0.8333, 0.113], ["Ga", 0.0, 0.0, 0.113], ["Ga", 0.1667, 0.3333, 0.113], ["Ga", 0.3333, 0.6667, 0.113], ["Ga", 0.3333, 0.1667, 0.113], ["Ga", 0.5, 0.5, 0.113], ["Ga", 0.6667, 0.8333, 0.113], ["Ga", 0.5, 0.0, 0.113], ["Ga", 0.6667, 0.3333, 0.113], ["Ga", 0.8333, 0.6667, 0.113], ["Ga", 0.8333, 0.1667, 0.113], ["N", 0.1667, 0.6667, 0.1269], ["N", 0.3333, 1.0, 0.1269], ["N", 0.1667, 0.1667, 0.1269], ["N", 0.3333, 0.5, 0.1269], ["N", 0.5, 0.8333, 0.1269], ["N", 0.5, 0.3333, 0.1269], ["N", 0.6667, 0.6667, 0.1269], ["N", 0.8333, 1.0, 0.1269], ["N", 0.6667, 0.1667, 0.1269], ["N", 0.8333, 0.5, 0.1269], ["N", 0.0, 0.8333, 0.1269], ["N", 1.0, 0.3333, 0.1269], ["Ga", 0.1667, 0.6667, 0.1695], ["Ga", 0.3333, 1.0, 0.1695], ["Ga", 0.1667, 0.1667, 0.1695], ["Ga", 0.3333, 0.5, 0.1695], ["Ga", 0.5, 0.8333, 0.1695], ["Ga", 0.5, 0.3333, 0.1695], ["Ga", 0.6667, 0.6667, 0.1695], ["Ga", 0.8333, 1.0, 0.1695], ["Ga", 0.6667, 0.1667, 0.1695], ["Ga", 0.8333, 0.5, 0.1695], ["Ga", 0.0, 0.8333, 0.1695], ["Ga", 1.0, 0.3333, 0.1695], ["N", 0.0, 0.5, 0.1834], ["N", 0.1667, 0.8333, 0.1834], ["N", 0.0, 0.0, 0.1834], ["N", 0.1667, 0.3333, 0.1834], ["N", 0.3333, 0.6667, 0.1834], ["N", 0.3333, 0.1667, 0.1834], ["N", 0.5, 0.5, 0.1834], ["N", 0.6667, 0.8333, 0.1834], ["N", 0.5, 0.0, 0.1834], ["N", 0.6667, 0.3333, 0.1834], ["N", 0.8333, 0.6667, 0.1834], ["N", 0.8333, 0.1667, 0.1834], ["Ga", 0.0, 0.5, 0.2259], ["Ga", 0.1667, 0.8333, 0.2259], ["Ga", 0.0, 0.0, 0.2259], ["Ga", 0.1667, 0.3333, 0.2259], ["Ga", 0.3333, 0.6667, 0.2259], ["Ga", 0.3333, 0.1667, 0.2259], ["Ga", 0.5, 0.5, 0.2259], ["Ga", 0.6667, 0.8333, 0.2259], ["Ga", 0.5, 0.0, 0.2259], ["Ga", 0.6667, 0.3333, 0.2259], ["Ga", 0.8333, 0.6667, 0.2259], ["Ga", 0.8333, 0.1667, 0.2259], ["N", 0.1667, 0.6667, 0.2399], ["N", 0.3333, 1.0, 0.2399], ["N", 0.1667, 0.1667, 0.2399], ["N", 0.3333, 0.5, 0.2399], ["N", 0.5, 0.8333, 0.2399], ["N", 0.5, 0.3333, 0.2399], ["N", 0.6667, 0.6667, 0.2399], ["N", 0.8333, 1.0, 0.2399], ["N", 0.6667, 0.1667, 0.2399], ["N", 0.8333, 0.5, 0.2399], ["N", 0.0, 0.8333, 0.2399], ["N", 1.0, 0.3333, 0.2399], ["H", 0.3333, 1.0, 0.2621], ["H", 0.1667, 0.1667, 0.2621], ["H", 0.3333, 0.5, 0.2621], ["H", 0.5, 0.8333, 0.2621], ["H", 0.6667, 0.6667, 0.2621], ["H", 0.6667, 0.1667, 0.2621], ["H", 0.8333, 0.5, 0.2621], ["H", 0.0, 0.8333, 0.2621], ["H", 1.0, 0.3333, 0.2621], ["O", 0.242, 0.5129, 0.709], ["O", 0.0093, 0.2604, 0.7003], ["O", 0.6123, 0.7501, 0.8496], ["O", 0.8912, 0.9756, 0.8542], ["Al", 0.0009, 0.8116, 0.9484], ["Al", 0.8216, 0.4721, 0.9456], ["Al", 0.4961, 0.6887, 0.9451], ["O", 0.2548, 0.9736, 0.7107], ["Sc", 0.2214, 0.679, 0.7222], ["Sc", 0.9164, 0.0487, 0.6821], ["Al", 0.6025, 0.7907, 0.8868], ["O", 0.6389, 0.3602, 0.7437], ["Al", 0.8555, 0.2333, 0.718], ["Al", 0.7883, 0.8008, 0.8388], ["Al", 0.5888, 0.2258, 0.7701], ["O", 0.2024, 0.2498, 0.8099], ["O", 0.3922, 0.9951, 0.9101], ["Al", 0.8283, 0.6441, 0.8949], ["O", 0.9886, 0.0293, 0.7664], ["O", 0.1653, 0.376, 0.6519], ["Al", 0.4287, 0.8762, 0.7712], ["O", 0.5086, 0.4827, 0.6509], ["O", 0.6666, 0.8373, 0.6493], ["Al", 0.0103, 0.6613, 0.664], ["Al", 0.3661, 0.8557, 0.8822], ["Sc", 0.6333, 0.8576, 0.7211], ["Sc", 0.2418, 0.5472, 0.8866], ["O", 0.2656, 0.2183, 0.7531], ["O", 0.3227, 0.2167, 0.9623], ["O", 0.3687, 0.7263, 0.9612], ["Sc", 0.8891, 0.3925, 0.8798], ["O", 0.8109, 0.7744, 0.8042], ["O", 0.0697, 0.5559, 0.8667], ["Al", 0.5065, 0.8298, 0.6661], ["O", 0.9869, 0.0733, 0.9131], ["O", 0.7092, 0.5512, 0.7058], ["Sc", 0.3431, 0.0992, 0.877], ["O", 0.8693, 0.7516, 0.8647], ["O", 0.8462, 0.3126, 0.7489], ["O", 0.861, 0.5137, 0.9091], ["Sc", 0.3608, 0.5212, 0.6744], ["Al", 0.3283, 0.8573, 0.9396], ["O", 0.7462, 0.372, 0.8458], ["O", 0.0983, 0.3292, 0.7614], ["Al", 0.6383, 0.1034, 0.8752], ["Al", 0.0908, 0.728, 0.7747], ["O", 0.5327, 0.6987, 0.6918], ["Al", 0.9261, 0.9182, 0.8887], ["O", 0.4136, 0.3665, 0.6994], ["O", 0.8649, 0.1401, 0.9589], ["O", 0.6521, 0.5709, 0.8989], ["O", 0.3334, 0.1736, 0.6505], ["O", 0.3311, 0.7091, 0.8535], ["Al", 0.8167, 0.2853, 0.8204], ["O", 0.8638, 0.1965, 0.6502], ["O", 0.9995, 0.8053, 0.7582], ["O", 0.5, 0.0516, 0.7522], ["O", 0.4622, 0.2548, 0.9082], ["O", 0.258, 0.8159, 0.7573], ["Sc", 0.7102, 0.6926, 0.6762], ["Al", 0.9975, 0.4099, 0.7708], ["Al", 0.1619, 0.7138, 0.8451], ["O", 0.1683, 0.838, 0.9592], ["Sc", 0.6689, 0.1775, 0.6698], ["O", 0.7363, 0.0667, 0.7052], ["O", 0.4942, 0.2776, 0.7948], ["O", 0.4685, 0.6611, 0.9079], ["O", 0.1475, 0.8271, 0.651], ["O", 0.5541, 0.921, 0.8815], ["O", 0.0096, 0.51, 0.6489], ["O", 0.0143, 0.0063, 0.6503], ["O", 0.8025, 0.184, 0.8559], ["Al", 0.2506, 0.2916, 0.8472], ["O", 0.1173, 0.7285, 0.8107], ["O", 0.809, 0.8638, 0.7001], ["Al", 0.3094, 0.3529, 0.948], ["O", 0.4822, 0.5029, 0.7516], ["O", 0.448, 0.5826, 0.8016], ["O", 0.3633, 0.6811, 0.6496], ["O", 0.3403, 0.469, 0.8605], ["O", 0.8429, 0.3496, 0.6924], ["Al", 0.5281, 0.6661, 0.7685], ["Sc", 0.3818, 0.3647, 0.7866], ["Al", 0.485, 0.3074, 0.6693], ["O", 0.273, 0.3669, 0.912], ["Al", 0.4317, 0.0222, 0.7146], ["O", 0.6599, 0.3299, 0.9577], ["O", 0.5173, 0.1791, 0.6938], ["O", 0.0252, 0.3451, 0.909], ["Sc", 0.1813, 0.0127, 0.6732], ["O", 0.8584, 0.6665, 0.6511], ["O", 0.9495, 0.9305, 0.9627], ["Al", 0.994, 0.313, 0.946], ["O", 0.5124, 0.1157, 0.8542], ["O", 0.9637, 0.8062, 0.9123], ["O", 0.2394, 0.88, 0.8633], ["Sc", 0.1433, 0.0152, 0.7416], ["O", 0.6617, 0.2018, 0.8015], ["O", 0.6614, 0.8335, 0.9592], ["Al", 0.9274, 0.1398, 0.8442], ["O", 0.0362, 0.6424, 0.7006], ["Al", 0.5663, 0.2657, 0.8311], ["Al", 0.4577, 0.7095, 0.8277], ["Sc", 0.4713, 0.4244, 0.8879], ["O", 0.1006, 0.0904, 0.7049], ["O", 0.0782, 0.2745, 0.8598], ["O", 0.1945, 0.1513, 0.8749], ["Sc", 0.8485, 0.49, 0.7235], ["O", 0.4562, 0.7564, 0.749], ["O", 0.2748, 0.7313, 0.9102], ["O", 0.9631, 0.4235, 0.8059], ["O", 0.9111, 0.1631, 0.8077], ["O", 0.4461, 0.8781, 0.7], ["Al", 0.053, 0.1864, 0.7864], ["O", 0.6874, 0.2014, 0.9074], ["O", 0.0444, 0.5712, 0.7531], ["Sc", 0.1974, 0.3098, 0.7238], ["O", 0.5398, 0.9929, 0.6484], ["O", 0.8694, 0.6413, 0.9619], ["O", 0.4572, 0.5201, 0.9604], ["Al", 0.8691, 0.846, 0.7712], ["O", 0.4324, 0.2998, 0.8488], ["O", 0.7586, 0.8735, 0.9067], ["O", 0.4754, 0.0196, 0.9587], ["O", 0.9496, 0.4352, 0.9614], ["O", 0.4802, 0.8433, 0.8038], ["O", 0.7003, 0.7883, 0.7552], ["Al", 0.108, 0.2317, 0.8962], ["Al", 0.0017, 0.3583, 0.6675], ["Al", 0.8375, 0.9757, 0.9398], ["O", 0.6308, 0.3147, 0.6483], ["Al", 0.5547, 0.4407, 0.7261], ["Al", 0.5372, 0.1697, 0.9291], ["O", 0.1534, 0.3451, 0.9632]]}, "definitions": "The barrier for holes is the channel's valence edge less the insulator's, and that for electrons is the insulator's conduction edge less the channel's. By our own rule, the glass's valence edge passes over one filled level for every 20 anions, which in oxides usually puts it 0.2 to 0.7 eV under the highest, and with nitrogen can put it further. Its conduction edge passes over up to as many empty levels that are spread over fewer than ten atoms.", "run_times": ["r²SCAN and HSE06 on the channel's crystal (4 atoms): 11 s on 16 vCPUs (Intel Xeon).", "melt, quench and vibrations of the glass with PET-MAD, 6 runs (115 atoms): 1,125 to 2,298 s each on 4 vCPUs (AMD EPYC, Intel Xeon).", "r²SCAN relaxation of the glass in the DFT code, 6 runs (115 atoms): 76 to 217 s each on 16 vCPUs (AMD EPYC, Intel Xeon).", "levels of the glass in the DFT code, once with HSE06 and twice with dielectric-dependent PBE0, 6 runs (115 atoms): 185 to 466 s each on 16 vCPUs (AMD EPYC, Intel Xeon).", "melt and quench of the insulator on the channel with PET-MAD, 10 runs (302 atoms): 669 to 1,725 s each on 16 vCPUs (AMD EPYC, Intel Xeon).", "r²SCAN relaxation of the stack in the DFT code, 10 runs (392 atoms): 335 to 822 s each on 16 vCPUs (AMD EPYC, Intel Xeon)."]}